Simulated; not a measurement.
{"formula": "Ba2SrSeO6", "space_group": "Fm-3m", "property": "Seebeck coefficient against doping and temperature", "of": {"carriers": "electrons"}, "method": {"name": "Boltzmann equation at a constant relaxation time, on HSE06's bands with spin–orbit coupling, as our own script fitted them to its levels and r²SCAN's", "program": "The DFT code and BoltzTraP2 26.3.1", "known_error": "In our only tests with gaps over 1 eV in r²SCAN, on three oxides and TiCoSb, whose gaps reach 2.2 eV, it fell short of all 14 measured coefficients, typically by a third."}, "notes": ["BoltzTraP2 interpolated the bands from 55 k-points that symmetry leaves distinct, and misses further points near the edges by about 1 meV.", "Each mass is that of one parabolic band with as many electrons and the same conductivity or Seebeck coefficient.", "While one sign of carrier conducts, the coefficient depends on how the relaxation time changes with energy, and not on its length. The second set of values has scattering in proportion to the density of states, which in doped crystals missed measurements by more, nearly always falling short, and sometimes had the wrong sign.", "Doping only moves the Fermi level in the static crystal's bands, which is crude at 10²¹ per cm³. Phonon drag and polarons are left out, and whether the crystal can be so doped or so heated isn't calculated.", "The remaining notes are on the crystal's structure and ground state.", "The gap in r²SCAN is typically 20 to 30% too narrow, by our tests."], "values": {"net_doping_per_cm3": [1e+18, 1e+19, 1e+20, 1e+21], "seebeck_coefficient_microvolt_per_K": {"300 K": [-399, -209, -69, -44], "600 K": [-499, -305, -142, -82], "900 K": [-581, -386, -213, -111]}, "seebeck_coefficient_with_scattering_by_density_of_states_microvolt_per_K": {"300 K": [-346, -162, -37, -8], "600 K": [-435, -241, -72, -1], "900 K": [-490, -293, -110, -5]}, "conductivity_over_relaxation_time_1e18_per_ohm_m_s": {"300 K": [0.056, 0.56, 5.1, 37], "600 K": [0.052, 0.52, 4.8, 35], "900 K": [0.047, 0.47, 4.4, 33]}, "fermi_level_above_the_conduction_band_bottom_eV": {"300 K": [-0.05, 0.02, 0.15, 0.42], "600 K": [-0.17, -0.04, 0.13, 0.4], "900 K": [-0.31, -0.13, 0.08, 0.38]}, "conductivity_mass_in_electron_masses": {"300 K": [0.5, 0.51, 0.55, 0.77], "600 K": [0.54, 0.54, 0.59, 0.8], "900 K": [0.6, 0.6, 0.64, 0.86]}, "seebeck_mass_in_electron_masses": {"300 K": [0.48, 0.48, 0.51, 1.5], "600 K": [0.52, 0.53, 0.61, 1.4], "900 K": [0.66, 0.67, 0.77, 1.4]}, "highest_power_factor_over_relaxation_time_1e10_W_per_m_K2_s": {"300 K": 7.3, "600 K": 23, "900 K": 40}, "doping_at_that_power_factor_per_cm3": {"300 K": 8e+20, "600 K": 1e+21, "900 K": 1e+21}, "seebeck_coefficient_at_that_power_factor_microvolt_per_K": {"300 K": -48, "600 K": -82, "900 K": -111}, "with_a_coefficient_of_at_least_100_microvolt_per_K": {"highest_power_factor_over_relaxation_time_1e10_W_per_m_K2_s": {"300 K": 2.8, "600 K": 20}, "doping_at_that_power_factor_per_cm3": {"300 K": 3e+19, "600 K": 5e+20}, "seebeck_coefficient_at_that_power_factor_microvolt_per_K": {"300 K": -130, "600 K": -100}}, "gap_of_these_bands_eV": 4.56}, "structure": {"cell": {"a": 8.379}, "sites": [["Ba", "8c", 0.25, 0.25, 0.25], ["Sr", "4a", 0, 0, 0], ["Se", "4b", 0.5, 0.5, 0.5], ["O", "24e", 0.2838, 0, 0]], "relaxed_in": "r²SCAN", "starting_structure": "a calculated one from the Materials Project"}, "ground_state": {"method": "r²SCAN", "program": "dft", "energy_above_hull_meV_per_atom": 0, "magnetic_order": "none"}, "notes_on_the_results": {"notes": ["The bands are r²SCAN's, corrected by a fit to HSE06's own levels at 47 k-points. Near the edges the fit misses a point that is left out of it by about 1 meV, on average.", "The bands have a gap of 4.56 eV, against a gap of 3.39 eV in r²SCAN with spin–orbit coupling.", "Within 0.3 eV of their bottom, the conduction bands have minima at Γ (one valley) and at X (3 valleys, 0.29 eV higher). Valleys with a barrier of under 15 meV between them count as one.", "The highest power factor is sought among the dopings of 10¹⁷ to 10²¹ per cm³ that give the coefficient the carriers' own sign, and leave the Fermi level within 0.5 eV of the gap. At 600 and 900 K it is still rising at one of those limits. At 300 and 600 K its coefficient is under 100 μV/K in size, so the carriers' own conduction of heat would leave a poor thermoelectric."]}, "run_times": {"this_property": ["r²SCAN+SOC single point with band energies, 2 runs (10 atoms, 4×4×4 k-mesh): 8 s (bands at 20 k-points) and 12 s (bands at 46 k-points) on 16 vCPUs (AMD EPYC).", "r²SCAN+SOC single point with band energies, 4 runs (10 atoms, 4×4×4 k-mesh): from 10 s (bands at 4 k-points) to 12 s (bands at 5 k-points) on 4 vCPUs (AMD EPYC), summing to 45 s.", "Gaussian-process model of a hybrid's correction to the bands, 3 runs: 1 to 2 s each on 4 vCPUs (Intel Xeon), summing to 4 s.", "HSE06+SOC single point with band energies, 2 runs (10 atoms, 3×3×3 k-mesh, light settings): 39 s (bands at 15 k-points) and 68 s (bands at 28 k-points) on 16 vCPUs (AMD EPYC).", "BoltzTraP2, band interpolation and Boltzmann transport (10 atoms, 7 bands, 55 irreducible k-points): 5 s on 4 vCPUs (Intel Xeon).", "BoltzTraP2, band interpolation and search for valleys (10 atoms, 7 bands, 55 irreducible k-points): 2 s on 4 vCPUs (Intel Xeon).", "Together these used 38 vCPU-minutes."]}}